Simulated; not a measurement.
{"formula": "Ca3LaBi3", "space_group": "P2_13", "property": "Bader charges", "method": {"name": "r²SCAN+rVV10, with Bader's analysis of the density", "program": "our DFT code", "known_error": "In our tests on over 100 crystals, our DFT code's and VASP's mean charges of an element differed by 0.01 e in the median, and by about 0.3 e at most, in perchlorates, where our DFT code's match a calculation with all the electrons."}, "notes": ["A Bader charge is not an oxidation state: in a salt it's usually smaller, and in an alloy it also counts how the atoms share the space.", "Our own script averages the atoms' charges, and gives any maximum of the density on a bond between two like atoms of a non-metal or metalloid to those atoms.", "The values leave out spin–orbit coupling.", "The remaining notes are on the crystal's structure and ground state.", "The ground state's band edges weren't searched for again with spin–orbit coupling, so its gap with that may be too wide. The ground state's two gaps alone don't show whether spin–orbit coupling has inverted the bands.", "Without spin–orbit coupling, the gap in r²SCAN+rVV10 of a compound of Pb, Bi or Po can be far wider than the real one, as it is in PbTe and Bi₂Te₃.", "With spin–orbit coupling a gap in r²SCAN+rVV10 is usually too narrow, unless the bands are inverted, so it needn't be nearer the real one than the gap without."], "structure": {"cell": {"a": 9.691}, "sites": [["Ca", "4a", 0.0712, 0.0712, 0.0712], ["Ca", "4a", 0.5744, 0.5744, 0.5744], ["Ca", "4a", 0.8209, 0.8209, 0.8209], ["La", "4a", 0.3189, 0.3189, 0.3189], ["Bi", "12b", 0.0025, 0.7496, 0.123]], "relaxed_in": "r²SCAN+rVV10", "starting_structure": "a guess, made by putting other elements into another crystal's structure, and relaxing or resizing it with learned potentials"}, "values": {"mean_charges_e": {"Ca": 1.38, "La": 1.47, "Bi": -1.87}, "mean_basin_volumes_Å3": {"Ca": 15.9, "La": 25.6, "Bi": 51.4}}, "ground_state": {"method": "r²SCAN+rVV10", "program": "our DFT code", "energy_above_hull_meV_per_atom": 0, "magnetic_order": "none"}, "run_times": {"this_property": ["Our DFT code, r²SCAN+rVV10 single point with Bader charges (28 atoms, 54 k-points): 31 s on 16 vCPUs (AMD EPYC)."]}}